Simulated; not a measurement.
{"material": "amorphous Al₀.₇P₀.₃O₁.₈ on GaN", "family": "amorphous insulators on GaN and silicon carbide", "design": {"channel": "GaN", "host": "Al", "guest": "P", "share": 0.3, "nitrogen": 0}, "what": "one periodic stack of amorphous Al₀.₇P₀.₃O₁.₈ and GaN(0001), with two interfaces", "formula": "Al31Ga120H18N120O88P13", "method": "Quenched from the melt with the learned potential PET-MAD, and partly relaxed in r²SCAN with the channel's inner planes held. The barriers use this stack's line-up, HSE06 edges for the channel, and dielectric-dependent PBE0 edges for the vibrating glass. The channel is two mirrored halves, whose backs are capped with hydrogen and face each other across a gap.", "check_against_measurements": {"summary": "Barriers for holes were compared with 18 photoemission values from three groups, mostly of simple oxides on GaN. A change of insulator within one group's values was 0.63 eV off, against 1.03 eV for predicting no change, but among the metal oxides alone it was hardly better than predicting no change. Barriers for electrons failed the same check (1.6 eV off, no better than no change), and oxynitrides, the interface's own dipole and the other properties are unchecked.", "properties": {"barrier for holes": {"bar": "missed, with an error in a change of 0.63 eV, where 0.5 was allowed and predicting no change gives 1.03", "least_change_taken_as_resolved": "0.65 eV"}}, "failed": {"barrier for electrons": "an error in a change of 1.63 eV, against a bar of 0.50 and 1.60 for predicting no change"}}, "caveats": ["The hybrid's gaps of these glasses can miss those of real films by about 2 eV either way. Silica's is 9.9 eV against a measured 8.9 (Afanas'ev and Stesmans, 2000), and MgO's barriers on GaN are 2.3 eV for holes and 0.1 for electrons, against a measured 1.2 and 2.8 (Supardan and colleagues, 2019)."], "caution": "Some of these results are doubtful; see the notes after them.", "against_photoemission": "This very pair wasn't compared. In the check's Al₂O₃ on GaN, the insulator's conduction edge over the channel's valence edge is 0.13 eV above the median of 3 series of measurements (whose values span 0.8 eV), and the barrier for holes is within 0.1 eV of the median of 2 series of measurements (whose values span 0.8 eV). This design may miss by another amount.", "quench_ps": 13.8, "barriers_ev": {"electrons": 2.689, "holes": 2.749}, "r2scan_gap_at_one_k_point_ev": 2.163, "largest_force_left_ev_angstrom": 0.127, "structure_from_learned_potential": {"lattice_angstrom": [[9.567, 5.524, 0.0], [-9.567, 5.524, 0.0], [0.0, 0.0, 45.659]], "sites_fractional": [["Ga", 0.0188, 0.5062, 0.6193], ["Ga", 0.1684, 0.8284, 0.616], ["Ga", 0.0144, 0.0005, 0.6133], ["Ga", 0.1686, 0.3368, 0.6201], ["Ga", 0.3336, 0.6651, 0.6176], ["Ga", 0.3368, 0.1699, 0.6144], ["Ga", 0.5044, 0.5017, 0.6122], ["Ga", 0.669, 0.8378, 0.6101], ["Ga", 0.5031, 0.0056, 0.6147], ["Ga", 0.674, 0.3412, 0.6144], ["Ga", 0.8414, 0.6748, 0.6155], ["Ga", 0.836, 0.1682, 0.6105], ["N", 0.1733, 0.668, 0.6001], ["N", 0.3333, 0.001, 0.6018], ["N", 0.1736, 0.1749, 0.6008], ["N", 0.3365, 0.4998, 0.602], ["N", 0.4996, 0.8351, 0.5998], ["N", 0.505, 0.3347, 0.5994], ["N", 0.6717, 0.6692, 0.6004], ["N", 0.8445, 0.0051, 0.6003], ["N", 0.6727, 0.1736, 0.6003], ["N", 0.8427, 0.5076, 0.6023], ["N", 0.0056, 0.8323, 0.599], ["N", 0.004, 0.3339, 0.6022], ["Ga", 0.1673, 0.6666, 0.5583], ["Ga", 0.3322, 0.9994, 0.5584], ["Ga", 0.1682, 0.1691, 0.5583], ["Ga", 0.3326, 0.5001, 0.5587], ["Ga", 0.4977, 0.8325, 0.5577], ["Ga", 0.5004, 0.333, 0.5572], ["Ga", 0.6679, 0.6661, 0.5573], ["Ga", 0.8358, 0.0009, 0.5569], ["Ga", 0.6666, 0.1677, 0.5572], ["Ga", 0.8358, 0.5018, 0.5591], ["Ga", 0.0009, 0.8324, 0.5573], ["Ga", 0.0026, 0.3356, 0.5586], ["N", 0.0, 0.5, 0.5436], ["N", 0.1667, 0.8333, 0.5436], ["N", 0.0, 0.0, 0.5436], ["N", 0.1667, 0.3333, 0.5436], ["N", 0.3333, 0.6667, 0.5436], ["N", 0.3333, 0.1667, 0.5436], ["N", 0.5, 0.5, 0.5436], ["N", 0.6667, 0.8333, 0.5436], ["N", 0.5, 0.0, 0.5436], ["N", 0.6667, 0.3333, 0.5436], ["N", 0.8333, 0.6667, 0.5436], ["N", 0.8333, 0.1667, 0.5436], ["Ga", 0.0, 0.5, 0.5007], ["Ga", 0.1667, 0.8333, 0.5007], ["Ga", 0.0, 0.0, 0.5007], ["Ga", 0.1667, 0.3333, 0.5007], ["Ga", 0.3333, 0.6667, 0.5007], ["Ga", 0.3333, 0.1667, 0.5007], ["Ga", 0.5, 0.5, 0.5007], ["Ga", 0.6667, 0.8333, 0.5007], ["Ga", 0.5, 0.0, 0.5007], ["Ga", 0.6667, 0.3333, 0.5007], ["Ga", 0.8333, 0.6667, 0.5007], ["Ga", 0.8333, 0.1667, 0.5007], ["N", 0.1667, 0.6667, 0.4867], ["N", 0.3333, 1.0, 0.4867], ["N", 0.1667, 0.1667, 0.4867], ["N", 0.3333, 0.5, 0.4867], ["N", 0.5, 0.8333, 0.4867], ["N", 0.5, 0.3333, 0.4867], ["N", 0.6667, 0.6667, 0.4867], ["N", 0.8333, 1.0, 0.4867], ["N", 0.6667, 0.1667, 0.4867], ["N", 0.8333, 0.5, 0.4867], ["N", 0.0, 0.8333, 0.4867], ["N", 1.0, 0.3333, 0.4867], ["Ga", 0.1667, 0.6667, 0.4439], ["Ga", 0.3333, 1.0, 0.4439], ["Ga", 0.1667, 0.1667, 0.4439], ["Ga", 0.3333, 0.5, 0.4439], ["Ga", 0.5, 0.8333, 0.4439], ["Ga", 0.5, 0.3333, 0.4439], ["Ga", 0.6667, 0.6667, 0.4439], ["Ga", 0.8333, 1.0, 0.4439], ["Ga", 0.6667, 0.1667, 0.4439], ["Ga", 0.8333, 0.5, 0.4439], ["Ga", 0.0, 0.8333, 0.4439], ["Ga", 1.0, 0.3333, 0.4439], ["N", 0.0, 0.5, 0.4298], ["N", 0.1667, 0.8333, 0.4298], ["N", 0.0, 0.0, 0.4298], ["N", 0.1667, 0.3333, 0.4298], ["N", 0.3333, 0.6667, 0.4298], ["N", 0.3333, 0.1667, 0.4298], ["N", 0.5, 0.5, 0.4298], ["N", 0.6667, 0.8333, 0.4298], ["N", 0.5, 0.0, 0.4298], ["N", 0.6667, 0.3333, 0.4298], ["N", 0.8333, 0.6667, 0.4298], ["N", 0.8333, 0.1667, 0.4298], ["Ga", 0.0, 0.5, 0.387], ["Ga", 0.1667, 0.8333, 0.387], ["Ga", 0.0, 0.0, 0.387], ["Ga", 0.1667, 0.3333, 0.387], ["Ga", 0.3333, 0.6667, 0.387], ["Ga", 0.3333, 0.1667, 0.387], ["Ga", 0.5, 0.5, 0.387], ["Ga", 0.6667, 0.8333, 0.387], ["Ga", 0.5, 0.0, 0.387], ["Ga", 0.6667, 0.3333, 0.387], ["Ga", 0.8333, 0.6667, 0.387], ["Ga", 0.8333, 0.1667, 0.387], ["N", 0.1667, 0.6667, 0.373], ["N", 0.3333, 1.0, 0.373], ["N", 0.1667, 0.1667, 0.373], ["N", 0.3333, 0.5, 0.373], ["N", 0.5, 0.8333, 0.373], ["N", 0.5, 0.3333, 0.373], ["N", 0.6667, 0.6667, 0.373], ["N", 0.8333, 1.0, 0.373], ["N", 0.6667, 0.1667, 0.373], ["N", 0.8333, 0.5, 0.373], ["N", 0.0, 0.8333, 0.373], ["N", 1.0, 0.3333, 0.373], ["H", 0.3333, 1.0, 0.3506], ["H", 0.1667, 0.1667, 0.3506], ["H", 0.3333, 0.5, 0.3506], ["H", 0.5, 0.8333, 0.3506], ["H", 0.6667, 0.6667, 0.3506], ["H", 0.6667, 0.1667, 0.3506], ["H", 0.8333, 0.5, 0.3506], ["H", 0.0, 0.8333, 0.3506], ["H", 1.0, 0.3333, 0.3506], ["Ga", 0.996, 0.5038, 0.0011], ["Ga", 0.1698, 0.839, 0.0013], ["Ga", 0.9966, 0.0026, 0.0007], ["Ga", 0.1676, 0.3315, 0.999], ["Ga", 0.3253, 0.6581, 0.0022], ["Ga", 0.3299, 0.1651, 0.0006], ["Ga", 0.5016, 0.5029, 0.0003], ["Ga", 0.6653, 0.8313, 0.9998], ["Ga", 0.4965, 0.9978, 0.0027], ["Ga", 0.6642, 0.3316, 0.9996], ["Ga", 0.827, 0.6619, 0.9997], ["Ga", 0.8273, 0.1687, 0.9982], ["N", 0.1642, 0.6694, 0.0152], ["N", 0.3326, 0.0006, 0.0159], ["N", 0.1618, 0.1663, 0.0151], ["N", 0.3316, 0.495, 0.015], ["N", 0.4961, 0.8271, 0.0134], ["N", 0.4976, 0.3337, 0.0133], ["N", 0.6663, 0.6675, 0.015], ["N", 0.8286, 0.0024, 0.0136], ["N", 0.6633, 0.1644, 0.0145], ["N", 0.83, 0.4999, 0.0154], ["N", 0.9971, 0.8327, 0.012], ["N", 0.9992, 0.3344, 0.0115], ["Ga", 0.1662, 0.667, 0.0574], ["Ga", 0.3331, 0.0003, 0.0578], ["Ga", 0.1663, 0.1671, 0.0571], ["Ga", 0.3332, 0.4985, 0.0572], ["Ga", 0.5, 0.8322, 0.0568], ["Ga", 0.5, 0.3335, 0.0563], ["Ga", 0.6667, 0.6666, 0.0571], ["Ga", 0.8326, 0.0007, 0.0564], ["Ga", 0.6671, 0.1671, 0.0569], ["Ga", 0.8327, 0.5001, 0.0572], ["Ga", 0.9993, 0.8329, 0.0563], ["Ga", 0.0002, 0.3331, 0.0559], ["N", 0.0, 0.5, 0.0709], ["N", 0.1667, 0.8333, 0.0709], ["N", 0.0, 0.0, 0.0709], ["N", 0.1667, 0.3333, 0.0709], ["N", 0.3333, 0.6667, 0.0709], ["N", 0.3333, 0.1667, 0.0709], ["N", 0.5, 0.5, 0.0709], ["N", 0.6667, 0.8333, 0.0709], ["N", 0.5, 0.0, 0.0709], ["N", 0.6667, 0.3333, 0.0709], ["N", 0.8333, 0.6667, 0.0709], ["N", 0.8333, 0.1667, 0.0709], ["Ga", 0.0, 0.5, 0.1138], ["Ga", 0.1667, 0.8333, 0.1138], ["Ga", 0.0, 0.0, 0.1138], ["Ga", 0.1667, 0.3333, 0.1138], ["Ga", 0.3333, 0.6667, 0.1138], ["Ga", 0.3333, 0.1667, 0.1138], ["Ga", 0.5, 0.5, 0.1138], ["Ga", 0.6667, 0.8333, 0.1138], ["Ga", 0.5, 0.0, 0.1138], ["Ga", 0.6667, 0.3333, 0.1138], ["Ga", 0.8333, 0.6667, 0.1138], ["Ga", 0.8333, 0.1667, 0.1138], ["N", 0.1667, 0.6667, 0.1278], ["N", 0.3333, 1.0, 0.1278], ["N", 0.1667, 0.1667, 0.1278], ["N", 0.3333, 0.5, 0.1278], ["N", 0.5, 0.8333, 0.1278], ["N", 0.5, 0.3333, 0.1278], ["N", 0.6667, 0.6667, 0.1278], ["N", 0.8333, 1.0, 0.1278], ["N", 0.6667, 0.1667, 0.1278], ["N", 0.8333, 0.5, 0.1278], ["N", 0.0, 0.8333, 0.1278], ["N", 1.0, 0.3333, 0.1278], ["Ga", 0.1667, 0.6667, 0.1706], ["Ga", 0.3333, 1.0, 0.1706], ["Ga", 0.1667, 0.1667, 0.1706], ["Ga", 0.3333, 0.5, 0.1706], ["Ga", 0.5, 0.8333, 0.1706], ["Ga", 0.5, 0.3333, 0.1706], ["Ga", 0.6667, 0.6667, 0.1706], ["Ga", 0.8333, 1.0, 0.1706], ["Ga", 0.6667, 0.1667, 0.1706], ["Ga", 0.8333, 0.5, 0.1706], ["Ga", 0.0, 0.8333, 0.1706], ["Ga", 1.0, 0.3333, 0.1706], ["N", 0.0, 0.5, 0.1847], ["N", 0.1667, 0.8333, 0.1847], ["N", 0.0, 0.0, 0.1847], ["N", 0.1667, 0.3333, 0.1847], ["N", 0.3333, 0.6667, 0.1847], ["N", 0.3333, 0.1667, 0.1847], ["N", 0.5, 0.5, 0.1847], ["N", 0.6667, 0.8333, 0.1847], ["N", 0.5, 0.0, 0.1847], ["N", 0.6667, 0.3333, 0.1847], ["N", 0.8333, 0.6667, 0.1847], ["N", 0.8333, 0.1667, 0.1847], ["Ga", 0.0, 0.5, 0.2275], ["Ga", 0.1667, 0.8333, 0.2275], ["Ga", 0.0, 0.0, 0.2275], ["Ga", 0.1667, 0.3333, 0.2275], ["Ga", 0.3333, 0.6667, 0.2275], ["Ga", 0.3333, 0.1667, 0.2275], ["Ga", 0.5, 0.5, 0.2275], ["Ga", 0.6667, 0.8333, 0.2275], ["Ga", 0.5, 0.0, 0.2275], ["Ga", 0.6667, 0.3333, 0.2275], ["Ga", 0.8333, 0.6667, 0.2275], ["Ga", 0.8333, 0.1667, 0.2275], ["N", 0.1667, 0.6667, 0.2415], ["N", 0.3333, 1.0, 0.2415], ["N", 0.1667, 0.1667, 0.2415], ["N", 0.3333, 0.5, 0.2415], ["N", 0.5, 0.8333, 0.2415], ["N", 0.5, 0.3333, 0.2415], ["N", 0.6667, 0.6667, 0.2415], ["N", 0.8333, 1.0, 0.2415], ["N", 0.6667, 0.1667, 0.2415], ["N", 0.8333, 0.5, 0.2415], ["N", 0.0, 0.8333, 0.2415], ["N", 1.0, 0.3333, 0.2415], ["H", 0.3333, 1.0, 0.2639], ["H", 0.1667, 0.1667, 0.2639], ["H", 0.3333, 0.5, 0.2639], ["H", 0.5, 0.8333, 0.2639], ["H", 0.6667, 0.6667, 0.2639], ["H", 0.6667, 0.1667, 0.2639], ["H", 0.8333, 0.5, 0.2639], ["H", 0.0, 0.8333, 0.2639], ["H", 1.0, 0.3333, 0.2639], ["O", 0.1378, 0.7641, 0.6543], ["O", 0.7064, 0.5014, 0.8535], ["P", 0.1098, 0.0786, 0.8756], ["Al", 0.2045, 0.9546, 0.7324], ["O", 0.1683, 0.2229, 0.8632], ["O", 0.4592, 0.7796, 0.7381], ["O", 0.9738, 0.5457, 0.7445], ["O", 0.8183, 0.6428, 0.7539], ["Al", 0.6516, 0.4486, 0.8903], ["O", 0.5115, 0.1819, 0.7701], ["O", 0.8076, 0.8069, 0.9153], ["O", 0.4185, 0.7426, 0.8732], ["Al", 0.6698, 0.6652, 0.939], ["O", 0.9544, 0.9892, 0.8686], ["P", 0.8183, 0.9643, 0.7805], ["O", 0.9725, 0.0573, 0.772], ["O", 0.7366, 0.8841, 0.7538], ["O", 0.4767, 0.981, 0.9627], ["O", 0.6407, 0.7032, 0.6958], ["O", 0.1103, 0.606, 0.9088], ["O", 0.2078, 0.8306, 0.9597], ["O", 0.2865, 0.1201, 0.9632], ["O", 0.0673, 0.9783, 0.6504], ["O", 0.066, 0.3571, 0.7642], ["O", 0.1877, 0.0076, 0.8629], ["Al", 0.2165, 0.3884, 0.8508], ["O", 0.8819, 0.1846, 0.7297], ["Al", 0.5525, 0.8957, 0.6673], ["O", 0.8105, 0.164, 0.9576], ["O", 0.1325, 0.2157, 0.7146], ["O", 0.6969, 0.8261, 0.9601], ["Al", 0.3113, 0.0035, 0.8405], ["O", 0.7872, 0.6267, 0.9594], ["O", 0.5006, 0.548, 0.9605], ["O", 0.639, 0.9371, 0.7021], ["O", 0.9439, 0.5251, 0.8546], ["O", 0.8011, 0.3502, 0.7047], ["O", 0.2323, 0.6868, 0.7118], ["Al", 0.0352, 0.8151, 0.6735], ["Al", 0.1661, 0.3535, 0.6894], ["O", 0.8836, 0.6482, 0.8157], ["Al", 0.3001, 0.7259, 0.8015], ["O", 0.3232, 0.5081, 0.6944], ["O", 0.3036, 0.8485, 0.827], ["Al", 0.4934, 0.6131, 0.8795], ["O", 0.1599, 0.3394, 0.8131], ["P", 0.3706, 0.1801, 0.7802], ["O", 0.4011, 0.7386, 0.6581], ["P", 0.3553, 0.9127, 0.9413], ["O", 0.4522, 0.0251, 0.8631], ["Al", 0.7551, 0.5916, 0.7892], ["O", 0.3398, 0.1206, 0.8109], ["O", 0.6323, 0.3432, 0.6548], ["Al", 0.9037, 0.364, 0.7371], ["O", 0.908, 0.4473, 0.6545], ["Al", 0.8421, 0.9472, 0.9382], ["O", 0.8966, 0.9839, 0.69], ["O", 0.2076, 0.3215, 0.9576], ["P", 0.7493, 0.1211, 0.8229], ["Al", 0.3328, 0.4954, 0.9456], ["O", 0.1465, 0.5552, 0.8042], ["O", 0.6578, 0.7429, 0.8588], ["Al", 0.0875, 0.0845, 0.6813], ["O", 0.2687, 0.7594, 0.7663], ["Al", 0.825, 0.8173, 0.8769], ["P", 0.66, 0.2735, 0.7846], ["Al", 0.6146, 0.7392, 0.8212], ["O", 0.0387, 0.4075, 0.697], ["Al", 0.4629, 0.5077, 0.7726], ["O", 0.3981, 0.3282, 0.7787], ["O", 0.3516, 0.9338, 0.7271], ["P", 0.1684, 0.442, 0.7904], ["Al", 0.1603, 0.6521, 0.9451], ["O", 0.6531, 0.1874, 0.8125], ["Al", 0.9739, 0.4631, 0.8883], ["O", 0.4975, 0.3687, 0.6985], ["O", 0.8555, 0.7325, 0.6554], ["O", 0.9918, 0.5513, 0.9619], ["O", 0.5023, 0.4787, 0.6538], ["O", 0.3541, 0.5493, 0.9097], ["Al", 0.4946, 0.53, 0.7011], ["O", 0.2605, 0.0917, 0.758], ["O", 0.4709, 0.7659, 0.8147], ["P", 0.8632, 0.5998, 0.8479], ["O", 0.9952, 0.031, 0.9602], ["O", 0.8463, 0.2019, 0.6691], ["Al", 0.0304, 0.1941, 0.7459], ["O", 0.1337, 0.9686, 0.6998], ["O", 0.5179, 0.2826, 0.8916], ["O", 0.5387, 0.0299, 0.6532], ["O", 0.1309, 0.0925, 0.909], ["O", 0.3427, 0.7812, 0.9275], ["O", 0.3961, 0.4995, 0.8516], ["P", 0.7988, 0.1724, 0.9236], ["Al", 0.8085, 0.077, 0.6987], ["P", 0.3286, 0.789, 0.7354], ["O", 0.7646, 0.0666, 0.7909], ["O", 0.7901, 0.8679, 0.8064], ["O", 0.9449, 0.691, 0.7046], ["O", 0.5262, 0.582, 0.7389], ["Al", 0.5046, 0.1258, 0.896], ["O", 0.5995, 0.5685, 0.9047], ["Al", 0.6096, 0.7817, 0.7273], ["O", 0.1314, 0.246, 0.6592], ["P", 0.5015, 0.3426, 0.6654], ["O", 0.2552, 0.5834, 0.9648], ["O", 0.1742, 0.5107, 0.6467], ["P", 0.9533, 0.6706, 0.7374], ["Al", 0.8222, 0.4932, 0.9454], ["O", 0.1372, 0.4687, 0.8705], ["O", 0.695, 0.3427, 0.9614], ["O", 0.6836, 0.8695, 0.6497], ["O", 0.8802, 0.2268, 0.8359], ["Al", 0.2618, 0.6207, 0.8909], ["O", 0.9133, 0.3128, 0.9119], ["O", 0.7715, 0.2883, 0.7645], ["Al", 0.2552, 0.6208, 0.6779], ["O", 0.071, 0.8074, 0.7503], ["O", 0.671, 0.4082, 0.7936], ["O", 0.6045, 0.6074, 0.7968], ["Al", 0.1677, 0.1478, 0.9451], ["O", 0.9141, 0.7293, 0.8671], ["P", 0.8932, 0.3542, 0.6796], ["Al", 0.7756, 0.8167, 0.6724], ["O", 0.815, 0.4845, 0.9072], ["O", 0.3599, 0.0132, 0.9188], ["O", 0.8266, 0.0566, 0.9131], ["O", 0.3681, 0.2101, 0.6555], ["O", 0.3156, 0.5239, 0.777], ["O", 0.6526, 0.9935, 0.8407], ["Al", 0.4655, 0.8773, 0.8473], ["O", 0.6545, 0.1369, 0.9129]]}, "structure_after_r2scan": {"lattice_angstrom": [[9.567, 5.524, 0.0], [-9.567, 5.524, 0.0], [0.0, 0.0, 45.659]], "sites_fractional": [["Ga", 0.0155, 0.5038, 0.6189], ["Ga", 0.1658, 0.8271, 0.6157], ["Ga", 0.0122, 0.9998, 0.6131], ["Ga", 0.1652, 0.3347, 0.6199], ["Ga", 0.3302, 0.6629, 0.6173], ["Ga", 0.3348, 0.1687, 0.6139], ["Ga", 0.502, 0.5002, 0.612], ["Ga", 0.6663, 0.8366, 0.6098], ["Ga", 0.501, 0.0045, 0.6144], ["Ga", 0.6722, 0.3399, 0.6143], ["Ga", 0.8391, 0.6742, 0.6151], ["Ga", 0.8341, 0.167, 0.6107], ["N", 0.1703, 0.6665, 0.5999], ["N", 0.3313, 0.9999, 0.6017], ["N", 0.1717, 0.1737, 0.6007], ["N", 0.3338, 0.4978, 0.6019], ["N", 0.497, 0.8336, 0.5997], ["N", 0.5035, 0.3338, 0.5993], ["N", 0.6691, 0.6682, 0.6003], ["N", 0.8421, 0.0038, 0.6003], ["N", 0.671, 0.1727, 0.6002], ["N", 0.84, 0.5066, 0.6021], ["N", 0.0037, 0.8319, 0.5988], ["N", 0.0016, 0.3323, 0.6019], ["Ga", 0.1671, 0.6666, 0.5581], ["Ga", 0.332, 0.9993, 0.5584], ["Ga", 0.1681, 0.1691, 0.5582], ["Ga", 0.3323, 0.4999, 0.5587], ["Ga", 0.4975, 0.8325, 0.5576], ["Ga", 0.5003, 0.3329, 0.5572], ["Ga", 0.6678, 0.666, 0.5573], ["Ga", 0.8358, 0.001, 0.5569], ["Ga", 0.6665, 0.1677, 0.5572], ["Ga", 0.8355, 0.5018, 0.559], ["Ga", 0.0008, 0.8324, 0.5572], ["Ga", 0.0024, 0.3354, 0.5584], ["N", 0.0, 0.5, 0.5436], ["N", 0.1667, 0.8333, 0.5436], ["N", 0.0, 0.0, 0.5436], ["N", 0.1667, 0.3333, 0.5436], ["N", 0.3333, 0.6667, 0.5436], ["N", 0.3333, 0.1667, 0.5436], ["N", 0.5, 0.5, 0.5436], ["N", 0.6667, 0.8333, 0.5436], ["N", 0.5, 0.0, 0.5436], ["N", 0.6667, 0.3333, 0.5436], ["N", 0.8333, 0.6667, 0.5436], ["N", 0.8333, 0.1667, 0.5436], ["Ga", 0.0, 0.5, 0.5007], ["Ga", 0.1667, 0.8333, 0.5007], ["Ga", 0.0, 0.0, 0.5007], ["Ga", 0.1667, 0.3333, 0.5007], ["Ga", 0.3333, 0.6667, 0.5007], ["Ga", 0.3333, 0.1667, 0.5007], ["Ga", 0.5, 0.5, 0.5007], ["Ga", 0.6667, 0.8333, 0.5007], ["Ga", 0.5, 0.0, 0.5007], ["Ga", 0.6667, 0.3333, 0.5007], ["Ga", 0.8333, 0.6667, 0.5007], ["Ga", 0.8333, 0.1667, 0.5007], ["N", 0.1667, 0.6667, 0.4867], ["N", 0.3333, 1.0, 0.4867], ["N", 0.1667, 0.1667, 0.4867], ["N", 0.3333, 0.5, 0.4867], ["N", 0.5, 0.8333, 0.4867], ["N", 0.5, 0.3333, 0.4867], ["N", 0.6667, 0.6667, 0.4867], ["N", 0.8333, 1.0, 0.4867], ["N", 0.6667, 0.1667, 0.4867], ["N", 0.8333, 0.5, 0.4867], ["N", 0.0, 0.8333, 0.4867], ["N", 1.0, 0.3333, 0.4867], ["Ga", 0.1667, 0.6667, 0.4439], ["Ga", 0.3333, 1.0, 0.4439], ["Ga", 0.1667, 0.1667, 0.4439], ["Ga", 0.3333, 0.5, 0.4439], ["Ga", 0.5, 0.8333, 0.4439], ["Ga", 0.5, 0.3333, 0.4439], ["Ga", 0.6667, 0.6667, 0.4439], ["Ga", 0.8333, 1.0, 0.4439], ["Ga", 0.6667, 0.1667, 0.4439], ["Ga", 0.8333, 0.5, 0.4439], ["Ga", 0.0, 0.8333, 0.4439], ["Ga", 1.0, 0.3333, 0.4439], ["N", 0.0, 0.5, 0.4298], ["N", 0.1667, 0.8333, 0.4298], ["N", 0.0, 0.0, 0.4298], ["N", 0.1667, 0.3333, 0.4298], ["N", 0.3333, 0.6667, 0.4298], ["N", 0.3333, 0.1667, 0.4298], ["N", 0.5, 0.5, 0.4298], ["N", 0.6667, 0.8333, 0.4298], ["N", 0.5, 0.0, 0.4298], ["N", 0.6667, 0.3333, 0.4298], ["N", 0.8333, 0.6667, 0.4298], ["N", 0.8333, 0.1667, 0.4298], ["Ga", 0.0, 0.5, 0.387], ["Ga", 0.1667, 0.8333, 0.387], ["Ga", 0.0, 0.0, 0.387], ["Ga", 0.1667, 0.3333, 0.387], ["Ga", 0.3333, 0.6667, 0.387], ["Ga", 0.3333, 0.1667, 0.387], ["Ga", 0.5, 0.5, 0.387], ["Ga", 0.6667, 0.8333, 0.387], ["Ga", 0.5, 0.0, 0.387], ["Ga", 0.6667, 0.3333, 0.387], ["Ga", 0.8333, 0.6667, 0.387], ["Ga", 0.8333, 0.1667, 0.387], ["N", 0.1667, 0.6667, 0.373], ["N", 0.3333, 1.0, 0.373], ["N", 0.1667, 0.1667, 0.373], ["N", 0.3333, 0.5, 0.373], ["N", 0.5, 0.8333, 0.373], ["N", 0.5, 0.3333, 0.373], ["N", 0.6667, 0.6667, 0.373], ["N", 0.8333, 1.0, 0.373], ["N", 0.6667, 0.1667, 0.373], ["N", 0.8333, 0.5, 0.373], ["N", 0.0, 0.8333, 0.373], ["N", 1.0, 0.3333, 0.373], ["H", 0.3333, 1.0, 0.3506], ["H", 0.1667, 0.1667, 0.3506], ["H", 0.3333, 0.5, 0.3506], ["H", 0.5, 0.8333, 0.3506], ["H", 0.6667, 0.6667, 0.3506], ["H", 0.6667, 0.1667, 0.3506], ["H", 0.8333, 0.5, 0.3506], ["H", 0.0, 0.8333, 0.3506], ["H", 1.0, 0.3333, 0.3506], ["Ga", 0.9963, 0.503, 0.0005], ["Ga", 0.1706, 0.8382, 0.0007], ["Ga", 0.997, 0.002, 0.0003], ["Ga", 0.1678, 0.3305, 0.9986], ["Ga", 0.3256, 0.6569, 0.0017], ["Ga", 0.3303, 0.1641, 0.9999], ["Ga", 0.5022, 0.5027, 0.9998], ["Ga", 0.6662, 0.8308, 0.9992], ["Ga", 0.4973, 0.9971, 0.002], ["Ga", 0.6646, 0.3309, 0.9988], ["Ga", 0.8274, 0.6609, 0.9991], ["Ga", 0.8279, 0.168, 0.9976], ["N", 0.1648, 0.6685, 0.0147], ["N", 0.3333, 0.9999, 0.0154], ["N", 0.1625, 0.1655, 0.0147], ["N", 0.3319, 0.4941, 0.0147], ["N", 0.4966, 0.8263, 0.013], ["N", 0.4981, 0.3332, 0.0128], ["N", 0.6672, 0.6671, 0.0145], ["N", 0.8293, 0.0021, 0.0132], ["N", 0.6641, 0.164, 0.0139], ["N", 0.8304, 0.4992, 0.015], ["N", 0.9978, 0.832, 0.0116], ["N", 0.9995, 0.3338, 0.0113], ["Ga", 0.1662, 0.667, 0.0572], ["Ga", 0.3332, 0.0003, 0.0575], ["Ga", 0.1663, 0.1671, 0.0569], ["Ga", 0.3332, 0.4984, 0.057], ["Ga", 0.5, 0.8322, 0.0565], ["Ga", 0.5001, 0.3336, 0.056], ["Ga", 0.6668, 0.6666, 0.0568], ["Ga", 0.8326, 0.0008, 0.0562], ["Ga", 0.6671, 0.1671, 0.0566], ["Ga", 0.8326, 0.5001, 0.0569], ["Ga", 0.9992, 0.8328, 0.0561], ["Ga", 0.0002, 0.333, 0.0557], ["N", 0.0, 0.5, 0.0709], ["N", 0.1667, 0.8333, 0.0709], ["N", 0.0, 0.0, 0.0709], ["N", 0.1667, 0.3333, 0.0709], ["N", 0.3333, 0.6667, 0.0709], ["N", 0.3333, 0.1667, 0.0709], ["N", 0.5, 0.5, 0.0709], ["N", 0.6667, 0.8333, 0.0709], ["N", 0.5, 0.0, 0.0709], ["N", 0.6667, 0.3333, 0.0709], ["N", 0.8333, 0.6667, 0.0709], ["N", 0.8333, 0.1667, 0.0709], ["Ga", 0.0, 0.5, 0.1138], ["Ga", 0.1667, 0.8333, 0.1138], ["Ga", 0.0, 0.0, 0.1138], ["Ga", 0.1667, 0.3333, 0.1138], ["Ga", 0.3333, 0.6667, 0.1138], ["Ga", 0.3333, 0.1667, 0.1138], ["Ga", 0.5, 0.5, 0.1138], ["Ga", 0.6667, 0.8333, 0.1138], ["Ga", 0.5, 0.0, 0.1138], ["Ga", 0.6667, 0.3333, 0.1138], ["Ga", 0.8333, 0.6667, 0.1138], ["Ga", 0.8333, 0.1667, 0.1138], ["N", 0.1667, 0.6667, 0.1278], ["N", 0.3333, 1.0, 0.1278], ["N", 0.1667, 0.1667, 0.1278], ["N", 0.3333, 0.5, 0.1278], ["N", 0.5, 0.8333, 0.1278], ["N", 0.5, 0.3333, 0.1278], ["N", 0.6667, 0.6667, 0.1278], ["N", 0.8333, 1.0, 0.1278], ["N", 0.6667, 0.1667, 0.1278], ["N", 0.8333, 0.5, 0.1278], ["N", 0.0, 0.8333, 0.1278], ["N", 1.0, 0.3333, 0.1278], ["Ga", 0.1667, 0.6667, 0.1706], ["Ga", 0.3333, 1.0, 0.1706], ["Ga", 0.1667, 0.1667, 0.1706], ["Ga", 0.3333, 0.5, 0.1706], ["Ga", 0.5, 0.8333, 0.1706], ["Ga", 0.5, 0.3333, 0.1706], ["Ga", 0.6667, 0.6667, 0.1706], ["Ga", 0.8333, 1.0, 0.1706], ["Ga", 0.6667, 0.1667, 0.1706], ["Ga", 0.8333, 0.5, 0.1706], ["Ga", 0.0, 0.8333, 0.1706], ["Ga", 1.0, 0.3333, 0.1706], ["N", 0.0, 0.5, 0.1847], ["N", 0.1667, 0.8333, 0.1847], ["N", 0.0, 0.0, 0.1847], ["N", 0.1667, 0.3333, 0.1847], ["N", 0.3333, 0.6667, 0.1847], ["N", 0.3333, 0.1667, 0.1847], ["N", 0.5, 0.5, 0.1847], ["N", 0.6667, 0.8333, 0.1847], ["N", 0.5, 0.0, 0.1847], ["N", 0.6667, 0.3333, 0.1847], ["N", 0.8333, 0.6667, 0.1847], ["N", 0.8333, 0.1667, 0.1847], ["Ga", 0.0, 0.5, 0.2275], ["Ga", 0.1667, 0.8333, 0.2275], ["Ga", 0.0, 0.0, 0.2275], ["Ga", 0.1667, 0.3333, 0.2275], ["Ga", 0.3333, 0.6667, 0.2275], ["Ga", 0.3333, 0.1667, 0.2275], ["Ga", 0.5, 0.5, 0.2275], ["Ga", 0.6667, 0.8333, 0.2275], ["Ga", 0.5, 0.0, 0.2275], ["Ga", 0.6667, 0.3333, 0.2275], ["Ga", 0.8333, 0.6667, 0.2275], ["Ga", 0.8333, 0.1667, 0.2275], ["N", 0.1667, 0.6667, 0.2415], ["N", 0.3333, 1.0, 0.2415], ["N", 0.1667, 0.1667, 0.2415], ["N", 0.3333, 0.5, 0.2415], ["N", 0.5, 0.8333, 0.2415], ["N", 0.5, 0.3333, 0.2415], ["N", 0.6667, 0.6667, 0.2415], ["N", 0.8333, 1.0, 0.2415], ["N", 0.6667, 0.1667, 0.2415], ["N", 0.8333, 0.5, 0.2415], ["N", 0.0, 0.8333, 0.2415], ["N", 1.0, 0.3333, 0.2415], ["H", 0.3333, 1.0, 0.2639], ["H", 0.1667, 0.1667, 0.2639], ["H", 0.3333, 0.5, 0.2639], ["H", 0.5, 0.8333, 0.2639], ["H", 0.6667, 0.6667, 0.2639], ["H", 0.6667, 0.1667, 0.2639], ["H", 0.8333, 0.5, 0.2639], ["H", 0.0, 0.8333, 0.2639], ["H", 1.0, 0.3333, 0.2639], ["O", 0.1323, 0.7619, 0.6539], ["O", 0.7033, 0.4975, 0.8531], ["P", 0.1079, 0.0765, 0.8751], ["Al", 0.1972, 0.9495, 0.7323], ["O", 0.1668, 0.2206, 0.8627], ["O", 0.4527, 0.7753, 0.7379], ["O", 0.9677, 0.5415, 0.7442], ["O", 0.8104, 0.6369, 0.7533], ["Al", 0.6507, 0.4462, 0.89], ["O", 0.5049, 0.1777, 0.7694], ["O", 0.8069, 0.8056, 0.9145], ["O", 0.4171, 0.7399, 0.8728], ["Al", 0.6699, 0.6637, 0.9384], ["O", 0.9527, 0.9873, 0.8679], ["P", 0.8111, 0.9579, 0.7801], ["O", 0.9652, 0.051, 0.7716], ["O", 0.7297, 0.8784, 0.7534], ["O", 0.4771, 0.9789, 0.962], ["O", 0.6344, 0.7001, 0.6953], ["O", 0.1095, 0.6043, 0.9081], ["O", 0.2083, 0.8288, 0.9591], ["O", 0.2869, 0.1197, 0.9624], ["O", 0.0619, 0.9758, 0.6504], ["O", 0.0592, 0.353, 0.7642], ["O", 0.1856, 0.0054, 0.8626], ["Al", 0.2156, 0.3862, 0.8502], ["O", 0.8757, 0.1806, 0.7297], ["Al", 0.5475, 0.8935, 0.6671], ["O", 0.8111, 0.1633, 0.9569], ["O", 0.1258, 0.2119, 0.7146], ["O", 0.6968, 0.8246, 0.9594], ["Al", 0.3092, 0.0013, 0.8402], ["O", 0.7884, 0.626, 0.9586], ["O", 0.501, 0.546, 0.9598], ["O", 0.6329, 0.9333, 0.7019], ["O", 0.9418, 0.5226, 0.8537], ["O", 0.7965, 0.3481, 0.7044], ["O", 0.2263, 0.6828, 0.7116], ["Al", 0.0296, 0.8121, 0.6733], ["Al", 0.161, 0.3502, 0.6893], ["O", 0.8782, 0.6435, 0.815], ["Al", 0.2947, 0.722, 0.8014], ["O", 0.3185, 0.5047, 0.6938], ["O", 0.3001, 0.8464, 0.8266], ["Al", 0.4916, 0.6096, 0.8788], ["O", 0.1554, 0.3358, 0.8129], ["P", 0.3643, 0.1759, 0.7798], ["O", 0.3969, 0.7365, 0.6579], ["P", 0.3555, 0.9107, 0.9407], ["O", 0.4511, 0.0235, 0.8626], ["Al", 0.7483, 0.5865, 0.7888], ["O", 0.3354, 0.1173, 0.8105], ["O", 0.629, 0.3409, 0.6547], ["Al", 0.898, 0.3602, 0.7368], ["O", 0.9036, 0.443, 0.6542], ["Al", 0.8419, 0.9455, 0.9375], ["O", 0.8904, 0.9814, 0.6898], ["O", 0.207, 0.3197, 0.9571], ["P", 0.744, 0.1169, 0.8223], ["Al", 0.333, 0.4934, 0.9451], ["O", 0.1408, 0.5516, 0.8041], ["O", 0.6556, 0.7396, 0.8582], ["Al", 0.0818, 0.0811, 0.6813], ["O", 0.2623, 0.7549, 0.7661], ["Al", 0.8232, 0.8153, 0.8762], ["P", 0.6537, 0.269, 0.784], ["Al", 0.6081, 0.733, 0.8207], ["O", 0.0342, 0.4049, 0.6968], ["Al", 0.4557, 0.5032, 0.772], ["O", 0.3912, 0.3237, 0.7781], ["O", 0.3444, 0.9292, 0.7269], ["P", 0.1624, 0.4382, 0.7902], ["Al", 0.1604, 0.6504, 0.9444], ["O", 0.6468, 0.1823, 0.8118], ["Al", 0.9738, 0.4617, 0.8873], ["O", 0.4931, 0.3655, 0.6982], ["O", 0.8506, 0.7314, 0.655], ["O", 0.992, 0.5487, 0.9611], ["O", 0.4995, 0.4763, 0.6535], ["O", 0.3529, 0.5464, 0.9092], ["Al", 0.4895, 0.5265, 0.7007], ["O", 0.2536, 0.0868, 0.7578], ["O", 0.4658, 0.7617, 0.8143], ["P", 0.8598, 0.5962, 0.8472], ["O", 0.9946, 0.0282, 0.9596], ["O", 0.841, 0.1983, 0.6692], ["Al", 0.0237, 0.19, 0.746], ["O", 0.1272, 0.9645, 0.6998], ["O", 0.5172, 0.2804, 0.8912], ["O", 0.5341, 0.0276, 0.6529], ["O", 0.1289, 0.0904, 0.9085], ["O", 0.3425, 0.7796, 0.9267], ["O", 0.3951, 0.4964, 0.8509], ["P", 0.799, 0.171, 0.9229], ["Al", 0.8019, 0.0736, 0.6988], ["P", 0.322, 0.7846, 0.7352], ["O", 0.7577, 0.0607, 0.7903], ["O", 0.783, 0.8612, 0.8059], ["O", 0.9384, 0.6867, 0.7042], ["O", 0.5189, 0.5778, 0.7384], ["Al", 0.5044, 0.1238, 0.8955], ["O", 0.599, 0.5665, 0.9041], ["Al", 0.6025, 0.7771, 0.727], ["O", 0.1263, 0.2424, 0.6592], ["P", 0.4981, 0.34, 0.6652], ["O", 0.2563, 0.5827, 0.964], ["O", 0.1707, 0.509, 0.6464], ["P", 0.9461, 0.6656, 0.737], ["Al", 0.8227, 0.4921, 0.9447], ["O", 0.1366, 0.4668, 0.8698], ["O", 0.6943, 0.3423, 0.9604], ["O", 0.6789, 0.8676, 0.6495], ["O", 0.8753, 0.2233, 0.8348], ["Al", 0.2607, 0.6179, 0.8904], ["O", 0.9131, 0.3111, 0.911], ["O", 0.765, 0.2839, 0.7639], ["Al", 0.2507, 0.6182, 0.6777], ["O", 0.063, 0.8026, 0.7501], ["O", 0.6644, 0.4034, 0.7931], ["O", 0.5975, 0.602, 0.7962], ["Al", 0.1666, 0.1458, 0.9445], ["O", 0.9113, 0.7266, 0.8662], ["P", 0.8886, 0.351, 0.6795], ["Al", 0.7701, 0.8142, 0.6722], ["O", 0.815, 0.4829, 0.9064], ["O", 0.3599, 0.0113, 0.9182], ["O", 0.8268, 0.0552, 0.9124], ["O", 0.365, 0.208, 0.655], ["O", 0.3087, 0.5196, 0.7764], ["O", 0.648, 0.9897, 0.8401], ["Al", 0.4615, 0.8738, 0.8469], ["O", 0.6547, 0.1347, 0.9121]]}, "definitions": "The barrier for holes is the channel's valence edge less the insulator's, and that for electrons is the insulator's conduction edge less the channel's. By our own rule, the glass's valence edge passes over one filled level for every 20 anions, which in oxides usually puts it 0.2 to 0.7 eV under the highest, and with nitrogen can put it further. Its conduction edge passes over up to as many empty levels that are spread over fewer than ten atoms.", "notes_on_the_results": {"known_limit": "Against 12 measured cases on GaN and SiC, ten of this method's conduction edges were within about 0.8 eV, as often high as low. MgO's was about 3 eV too low, and that of an oxide of Al and Ti 1.5 eV too high. So a change in the barrier for electrons between insulators was no better than predicting none. "}, "run_times": ["r²SCAN and HSE06 on the channel's crystal (4 atoms): 11 s on 16 vCPUs (Intel Xeon).", "melt, quench and vibrations of the glass with PET-MAD, 6 runs (112 atoms): 2,508 to 2,716 s each on 4 vCPUs (AMD EPYC).", "r²SCAN relaxation of the glass in the DFT code, 6 runs (112 atoms): 93 to 296 s each on 16 vCPUs (AMD EPYC, Intel Xeon).", "levels of the glass in the DFT code, once with HSE06 and twice with dielectric-dependent PBE0, 6 runs (112 atoms): 156 to 320 s each on 16 vCPUs (AMD EPYC).", "melt and quench of the insulator on the channel with PET-MAD, 10 runs (300 atoms): 800 to 1,832 s each on 16 vCPUs (AMD EPYC, Intel Xeon).", "r²SCAN relaxation of the stack in the DFT code, 10 runs (390 atoms): 252 to 470 s each on 16 vCPUs (AMD EPYC, Intel Xeon)."]}